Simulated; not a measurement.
{"formula": "La2CoSi", "space_group": "Amm2", "property": "magnetocrystalline anisotropy and orbital moments", "method": {"name": "r²SCAN with spin–orbit coupling, in the projected form, by second variation, summed by tetrahedra", "program": "dft", "known_error": "On 20 ferromagnetic metals in our tests, given their measured structures and orders, it had the measured easy direction for 16 and the anisotropy constant within a factor of two for 10, but another order can reverse its sign. r²SCAN has no unique form for spins that can tilt. On 60 random magnets with small cells, in the DFT code but with smearing, older PAW data and coarser k-meshes, the spin–orbit part in its multicollinear form, which we trust less, differed from the projected form's by a median of 21%, and had the other sign for 6. In the projected form, second variation came within 10% of self-consistent runs for 56 of the 58 of those that had both."}, "notes": ["These values belong to the calculated collinear order, which may well not be the real one, and another order would have others.", "In the calculated order, spins are parallel out to 4.20 Å, and opposed in all of the Co–Co pairs at 4.42 Å and in half at 5.78 Å. The real crystal's pattern can be another.", "The anisotropy is for 0 K, and includes the dipolar energy. We haven't tested the orbital moments against measurements.", "An element's sites are numbered as they come in the structure.", "The remaining notes are on the crystal's structure and ground state.", "r²SCAN puts the magnetic metals Cr, Fe and Co too low in energy beside many of their compounds, so one that has been made can seem unstable, most of all where that element is among its competing phases.", "r²SCAN can give a metal moments that are too large, or that the real one lacks, and can choose the wrong order."], "caution": "The crystal's structure or ground state is in some doubt; see the notes after the results.", "values": {"anisotropy_constant_MJ_per_m3": 0.33, "anisotropy_energy_meV_per_magnetic_atom": 0.21, "easy_axis": "[0 0.91 1]", "hard_axis": "a", "direction_is_clear_of_the_k_point_error": true, "orbital_moments_μB": {"spins along [0 0.91 1]": {"La1": -0.008, "La2": -0.007, "Co": 0.092}, "spins along [0 1 −0.16]": {"La1": -0.002, "La2": 0.002, "Co": 0.086}}}, "structure": {"cell": {"a": 4.204, "b": 4.417, "c": 10.68}, "sites": [["La", "2a", 0, 0, 0], ["La", "2b", 0.5, 0, 0.2845], ["Co", "2a", 0, 0, 0.686], ["Si", "2b", 0.5, 0, 0.5877]], "relaxed_in": "r²SCAN", "starting_structure": "a guess, made by putting other elements into a known structure and scaling its cell"}, "ground_state": {"method": "r²SCAN", "program": "dft", "energy_above_hull_meV_per_atom": 107, "magnetic_order": "antiferromagnetic"}, "notes_on_the_results": {"notes": ["Spin–orbit coupling is added to the collinear state by second variation. In r²SCAN the spin moments within atomic spheres are La1 ±0.04, Co ±1.29 μB.", "The easiest direction is [0 0.91 1]. Spins along [0 1 −0.16] cost 0.207 meV per magnetic atom more, and along a, the hardest, 0.238. The barrier between the first two is K = 0.335 MJ/m³, to within about 0.014 from the k-points and how they are summed. The order has less symmetry than the crystal, and this is for the domain whose spins are reversed by the shortest step along [011] and kept by that along [0 1 −1].", "In meV per magnetic atom, the energy along [0 1 −0.16] less that along [0 0.91 1] is made of +0.216 from spin–orbit coupling in second variation with smearing, −0.009 from removing the smearing and +0.001 from the dipolar fields between the atoms (without a sample's shape). Half the change in each element's spin–orbit energy is La +0.089, Co +0.126, Si −0.004. That splits what two elements cause together equally between them, and would add up to the first part if second order were exact.", "Orbital moments are means over a site's atoms, projected on orthogonalised (Löwdin) atomic orbitals, in second variation, and positive where parallel to the atom's spin.", "The dipolar part is summed over the spin density of the run without spin–orbit coupling. It leaves out each atom's field on itself, taking an atom to be all the points that lie nearest to it. With touching spheres as the atoms, it would be +0.002 meV per magnetic atom, in place of +0.001.", "In its projected form, r²SCAN sees the spin density only along the direction that is being tested, so a tilt of the spins away from that direction has no exchange field.", "The finest k-mesh has 2,016 points. The directions' energies are summed on it by tetrahedra, which have no smearing but converge more slowly with the k-mesh. The density, the spin and orbital moments and the elements' shares have a Gaussian smearing of 0.1 eV. The PAW data and the cutoff, of 561 eV, are the defaults of the DFT code.", "The remaining notes are on the crystal's structure and ground state.", "Another structure of this formula, one from Alexandria in space group R3m, lies 50 meV per atom below the crystal.", "In its magnetic order, a distortion shifts atoms by up to 0.09 Å, which is averaged out in the structure that is given."]}, "run_times": {"this_property": ["r²SCAN single point (8 atoms, 252 k-points, spin-polarised): 54 s on 8 vCPUs (Intel Xeon).", "NumPy and SciPy, dipolar sum over the spin density: 4 s on 8 vCPUs (Intel Xeon).", "r²SCAN single point with force-theorem magnetic anisotropy, continued from the converged state (8 atoms, 252 k-points, 2,016-point k-mesh for the non-self-consistent bands, spin-polarised): 13 min on 8 vCPUs (Intel Xeon).", "Together these used 1.8 vCPU-hours."]}}